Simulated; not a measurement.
{"formula": "La2Ga3Ge4", "space_group": "Cmce", "property": "relaxed structure and formation energy", "method": {"name": "r²SCAN", "program": "dft", "known_error": "On alloys and other crystals with few anions or none in our tests, it missed measured formation enthalpies by 0.05 eV per atom and volumes by 1.5% on average. Its competing phases and elements may have used any of our builds. Put on one zero, their energies agreed within 0.13 meV per atom in nine of ten, but about one magnetic run in fifty ended in another state."}, "notes": ["A learned potential took the relaxation's first steps, and DFT finished it. No distortion of lower symmetry was looked for, except any that an order of spins or orbitals brings, so the crystal may be unstable against one.", "The hull is built from a list of measured and predicted phases of these elements, in the same method. Most of those were relaxed by a learned potential and then loosely by DFT, which in a few left the potential's cell as it was.", "The states at the Fermi level are averaged over about 0.1 eV.", "A label such as Ga1 counts that element's sites, in the structure's order.", "The formation energy is relative to double hcp La, α-Ga and diamond Ge.", "Our list of phases has no other structure of this formula, so none was compared."], "structure": {"cell": {"a": 6.184, "b": 15.128, "c": 8.17}, "sites": [["La", "8f", 0, 0.1167, 0.4213], ["Ga", "4a", 0, 0, 0], ["Ga", "8e", 0.25, 0.2853, 0.25], ["Ge", "8e", 0.25, 0.4517, 0.25], ["Ge", "8f", 0, 0.1883, 0.0593]], "relaxed_in": "r²SCAN", "before_relaxation": {"source": "a calculated one from the Alexandria database", "space_group": "Cmce", "cell": {"a": 6.159, "b": 15.241, "c": 8.247}, "sites": [["La", "8f", 0, 0.1171, 0.4208], ["Ga", "4a", 0, 0, 0], ["Ga", "8e", 0.25, 0.2852, 0.25], ["Ge", "8e", 0.25, 0.4527, 0.25], ["Ge", "8f", 0, 0.1859, 0.0548]]}}, "values": {"formation_energy_eV_per_atom": -0.495, "energy_above_hull_meV_per_atom": 86, "cohesive_energy_eV_per_atom": 4.04, "band_gap_eV": 0.0, "states_at_fermi_level_per_eV_per_atom": 0.25, "unenhanced_sommerfeld_coefficient_mJ_per_K2_per_mol_of_atoms": 0.59, "density_g_per_cm3": 6.76, "volume_Å3_per_atom": 21.23, "magnetic_order": "none", "dimensions_of_bonding": 3, "is_polar": false, "nearest_neighbours_Å": {"Ga–Ge": 2.52, "La–Ge": 3.15}, "neighbours": {"La": "8 Ge at 3.15 to 3.28 Å, 6 Ga (2 at 3.30, 2 at 3.44 and 2 at 3.62 Å) and 1 La at 3.76 Å", "Ga1": "6 Ge (4 at 2.66 and 2 at 2.89 Å) and 4 La at 3.62 Å", "Ga2": "5 Ge (1 at 2.52, 2 at 2.64 and 2 at 2.99 Å), 2 Ga at 3.09 Å and 4 La (2 at 3.30 and 2 at 3.44 Å)", "Ge1": "3 Ga (1 at 2.52 and 2 at 2.66 Å), 2 Ge at 3.09 Å and 4 La (2 at 3.25 and 2 at 3.27 Å)", "Ge2": "5 Ga (2 at 2.64, 1 at 2.89 and 2 at 2.99 Å) and 4 La (1 at 3.15, 1 at 3.16 and 2 at 3.28 Å)"}, "lowest_mixture_of_other_formulas": [{"formula": "LaGaGe", "space_group": "P3m1", "share_of_atoms": 0.5, "formation_energy_eV_per_atom": -0.86, "structure_is_from": "Alexandria"}, {"formula": "Ge", "share_of_atoms": 0.278}, {"formula": "LaGa3", "space_group": "C2/m", "share_of_atoms": 0.222, "formation_energy_eV_per_atom": -0.682, "structure_is_by_analogy": true}], "energy_above_that_mixture_meV_per_atom": 86}, "notes_on_the_results": {"notes": ["The relaxed crystal is itself among the listed phases, one built by analogy.", "No moments survive from a start with parallel spins.", "Its electrons could fill whole bands, but these overlap the next by at least 1.21 eV."]}, "run_times": {"relaxation_and_ground_state": ["The learned potential PET-MAD, first guess at the structure, which DFT may not use (18 atoms): 14 s on 4 vCPUs (AMD EPYC).", "r²SCAN single point, 2 runs (18 atoms): 35 s (96 k-points, light settings) and 50 s (24 k-points, spin-polarised) on 4 vCPUs (Intel Xeon).", "r²SCAN single point, 2 runs (18 atoms): 13 s (96 k-points, spin-polarised, light settings) and 26 s (240 k-points) on 16 vCPUs (Intel Xeon).", "r²SCAN relaxation (18 atoms, 120 k-points, 6 steps): 21 s on 16 vCPUs (AMD EPYC).", "r²SCAN single point with band energies (18 atoms, 120 k-points, bands at 142 k-points): 55 s on 16 vCPUs (Intel Xeon).", "Together these used 37 vCPU-minutes."]}}